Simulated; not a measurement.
{"formula": "NaAu2", "space_group": "Fd-3m", "property": "plasma frequency and Fermi velocity", "method": {"name": "r²SCAN", "program": "The DFT code and BoltzTraP2 26.3.1", "known_error": "In our tests on 28 metals, its plasma frequencies missed the measured ones by 13% in the median and were mostly too high, most of all in the magnets Fe and FeSn, at 1.7 and 2.6 times the measured."}, "notes": ["BoltzTraP2 interpolated the bands from 413 irreducible k-points. The sums over the Fermi surface are at 300 K, without spin–orbit coupling. The plasma frequency is Drude's, unscreened. All electrons are taken to have one mean free path λ, which isn't calculated. Correlations that make electrons heavier are left out."], "caution": "The crystal's structure or ground state is in some doubt; see the notes after the results.", "values": {"plasma_frequency_eV": 5.79, "rms_fermi_velocity_1e5_m_per_s": 10.3, "resistivity_times_mean_free_path_1e-16_ohm_m2": 15.3}, "structure": {"origin_choice": 2, "cell": {"a": 7.846}, "sites": [["Na", "8a", 0.125, 0.125, 0.125], ["Au", "16d", 0.5, 0.5, 0.5]], "relaxed_in": "r²SCAN", "starting_structure": "a measured one from the Crystallography Open Database"}, "ground_state": {"method": "r²SCAN", "program": "dft", "energy_above_hull_meV_per_atom": 0, "magnetic_order": "none"}, "notes_on_the_results": {"notes": ["On their own k-mesh, these sums have 0.24 states per eV and atom at the Fermi level.", "The remaining notes are on the crystal's structure and ground state.", "Learned potentials relaxed some other structures of this formula and put them higher, and DFT didn't calculate them, so one may still be lower."]}, "run_times": {"this_property": ["r²SCAN single point with band energies, 3 runs (6 atoms, 7×7×7 k-mesh): from 7 s (bands at 35 k-points) to 15 s (bands at 165 k-points) on 4 vCPUs (AMD EPYC), summing to 31 s.", "r²SCAN single point with band energies, 4 runs (6 atoms, 7×7×7 k-mesh): from 7 s to 9 s (both of those: bands at 320 k-points) on 16 vCPUs (AMD EPYC), summing to 32 s.", "BoltzTraP2, band interpolation and Boltzmann transport, 4 runs (6 atoms, 3 bands): from 12 s (165 irreducible k-points) to 14 s (413 irreducible k-points) on 4 vCPUs (AMD EPYC), summing to 52 s.", "Together these used 14 vCPU-minutes."]}}